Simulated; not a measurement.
{"formula": "NiPdV2O8", "space_group": "P-3m1", "property": "phonon spectrum", "method": {"name": "harmonic phonons by finite displacements in r²SCAN+U", "program": "The DFT code for the forces and phonopy 4.13 for the interpolation, with our own scripts for the force constants and sums", "known_error": "In our tests of r²SCAN on magnetic insulators, mostly with a U, the highest optical frequency at Γ, without any longitudinal shift, was typically 1% from the measured one and at worst 35% (17 crystals), and the entropy, which lacks the spins' part, up to 22% too low (4)."}, "notes": ["The force constants are from frozen waves at 4 distinct wavevectors, on a superlattice that is at least 11 Å across.", "The LO–TO splitting is from Born charges and ε∞ found by perturbation theory with PBEsol+U, on the crystal as relaxed in PBEsol+U, with a U of 6.2 eV on Ni and 2.4 eV on V, so the longitudinal modes and the highest frequency are less sure than the rest.", "The optical frequencies at Γ are without the shift of the longitudinal modes.", "The sums over the modes are given whether or not the crystal survives to each temperature, and leave out anharmonicity, thermal expansion and the spins' part.", "An instability between the calculated wavevectors could be missed, as could a weak one to a uniform strain.", "The Debye temperature is that of a Debye spectrum with the same mean frequency, and can lie far from the usual one, which rests on the sound waves.", "The dispersion's lines are in the reciprocal axes of the conventional cell, and run from Γ up to the wave that doubles the primitive cell. A point with * is interpolated, which is least sure for the lowest branches, and can make a real mode imaginary. At ζ = 0 the longitudinal modes have their shift for that direction.", "The remaining notes are on the crystal's structure and ground state.", "In our tests on oxides of divalent Mn or Ni, the gap in r²SCAN with a U was mostly too narrow, by up to 1.8 eV.", "r²SCAN+U can choose the wrong magnetic order, or give one to a crystal that really has none."], "caution": "The crystal's structure or ground state is in some doubt; see the notes after the results.", "values": {"has_imaginary_modes": false, "highest_frequency_cm-1": 1067, "optical_frequencies_at_gamma_cm-1": [126, 176, 176, 178, 178, 204, 206, 223, 223, 225, 248, 248, 314, 314, 340, 349, 349, 359, 359, 402, 402, 427, 434, 434, 453, 680, 680, 789, 789, 832, 870, 1037, 1042], "highest_longitudinal_frequency_at_gamma_cm-1": 1060, "frequencies_at_zone_boundary_cm-1": {"M": [72, 73, 144, 152, 174, 178, 183, 205, 216, 222, 243, 250, 263, 281, 284, 288, 299, 308, 312, 336, 348, 373, 391, 392, 394, 434, 447, 465, 686, 722, 787, 834, 844, 896, 1036, 1038], "A": [81, 81, 102, 102, 125, 151, 176, 210, 218, 218, 229, 229, 256, 256, 259, 271, 295, 295, 355, 355, 367, 367, 389, 389, 414, 436, 436, 483, 679, 679, 790, 790, 863, 870, 1042, 1067], "L": [98, 116, 117, 148, 162, 189, 208, 219, 223, 226, 236, 251, 252, 275, 276, 297, 297, 310, 322, 336, 341, 357, 379, 394, 395, 408, 418, 498, 683, 737, 791, 820, 830, 865, 1044, 1048]}, "dispersion_cm-1": {"(ζ, 0, 0)": {"ζ = 0": [0, 0, 0, 126, 176, 176, 178, 178, 204, 206, 223, 223, 225, 248, 251, 314, 333, 340, 349, 349, 359, 364, 402, 402, 427, 434, 438, 453, 680, 789, 789, 832, 857, 870, 1037, 1042], "ζ = 1/4*": [47, 58, 115, 145, 166, 176, 189, 192, 205, 218, 222, 229, 240, 255, 256, 309, 319, 332, 337, 351, 360, 369, 381, 383, 415, 439, 445, 461, 684, 752, 787, 832, 851, 887, 1036, 1040], "ζ = 1/2": [72, 73, 144, 152, 174, 178, 183, 205, 216, 222, 243, 250, 263, 281, 284, 288, 299, 308, 312, 336, 348, 373, 391, 392, 394, 434, 447, 465, 686, 722, 787, 834, 844, 896, 1036, 1038]}, "(ζ, ζ, 0)": {"ζ = 0": [0, 0, 0, 126, 176, 176, 178, 178, 204, 206, 223, 223, 225, 248, 251, 314, 333, 340, 349, 349, 359, 364, 402, 402, 427, 434, 438, 453, 680, 789, 789, 832, 857, 870, 1037, 1042], "ζ = 1/3*": [79, 129, 129, 165, 165, 171, 201, 201, 219, 244, 244, 250, 254, 254, 269, 291, 291, 307, 338, 338, 351, 354, 389, 389, 428, 428, 434, 460, 727, 727, 727, 846, 846, 892, 1037, 1037], "ζ = 1/2": [72, 73, 144, 152, 174, 178, 183, 205, 216, 222, 243, 250, 263, 281, 284, 288, 299, 308, 312, 336, 348, 373, 391, 392, 394, 434, 447, 465, 686, 722, 787, 834, 844, 896, 1036, 1038]}, "(0, 0, ζ)": {"ζ = 0": [0, 0, 0, 126, 176, 176, 178, 178, 206, 215, 223, 223, 225, 248, 248, 314, 314, 344, 349, 349, 359, 359, 402, 402, 427, 434, 434, 465, 680, 680, 789, 789, 862, 870, 1037, 1060], "ζ = 1/4*": [44, 44, 84, 137, 137, 137, 193, 212, 212, 218, 221, 221, 225, 251, 251, 306, 306, 319, 356, 356, 358, 358, 396, 396, 419, 435, 435, 476, 680, 680, 789, 789, 862, 870, 1039, 1064], "ζ = 1/2": [81, 81, 102, 102, 125, 151, 176, 210, 218, 218, 229, 229, 256, 256, 259, 271, 295, 295, 355, 355, 367, 367, 389, 389, 414, 436, 436, 483, 679, 679, 790, 790, 863, 870, 1042, 1067]}}, "density_of_states": {"bin_width_cm-1": 100, "percent_of_modes": [4, 15, 26, 23, 10, 0, 2, 7, 8, 0, 6]}, "mean_frequency_cm-1": 403, "mean_frequency_by_element_cm-1": {"Ni": 213, "Pd": 266, "V": 396, "O": 446}, "debye_temperature_of_the_mean_frequency_K": 774, "widest_gap_cm-1": 177, "branch_groups": [{"branches": 28, "range_cm-1": [0, 502], "kinetic_energy_percent": {"O": 62, "V": 17, "Ni": 11, "Pd": 11}}, {"branches": 6, "range_cm-1": [679, 896], "kinetic_energy_percent": {"O": 86, "V": 13}}, {"branches": 2, "range_cm-1": [1036, 1067], "kinetic_energy_percent": {"O": 76, "V": 24}}], "zero_point_energy_meV_per_atom": 75.0, "vibrational_free_energy_meV_per_atom": {"50 K": 75, "100 K": 74, "200 K": 66, "298 K": 51, "600 K": -29, "1000 K": -189}, "vibrational_entropy_J_per_K_mol_atoms": {"50 K": 0.8, "100 K": 3.7, "200 K": 11.2, "298 K": 17.8, "600 K": 32.2, "1000 K": 44.2}, "isochoric_heat_capacity_J_per_K_mol_atoms": {"50 K": 2.0, "100 K": 7.1, "200 K": 14.5, "298 K": 18.2, "600 K": 22.6, "1000 K": 24.0}, "isochoric_specific_heat_at_298_K_J_per_g_K": 0.553, "mean_on_site_force_constant_N_per_m": {"Ni": 183, "Pd": 578, "V": 701, "O": 257}, "rms_displacement_along_one_axis_at_298_K_Å": {"Ni": 0.076, "Pd": 0.059, "V": 0.066, "O": 0.09}, "rms_displacement_along_one_axis_at_0_K_Å": {"Ni": 0.041, "Pd": 0.03, "V": 0.037, "O": 0.059}, "rms_displacement_by_axis_at_298_K_Å": {"Ni": {"c": 0.07, "perpendicular to c": 0.079}, "Pd": {"c": 0.062, "perpendicular to c": 0.058}, "V": {"c": 0.074, "perpendicular to c": 0.061}, "O": {"c": 0.089, "perpendicular to c": 0.091}}}, "structure": {"cell": {"a": 5.577, "c": 5.512}, "sites": [["Ni", "1a", 0, 0, 0], ["Pd", "1b", 0, 0, 0.5], ["V", "2d", "1/3", "2/3", 0.1947], ["O", "2d", "1/3", "2/3", 0.9075], ["O", "6i", 0.154, 0.846, 0.2631]], "relaxed_in": "r²SCAN+U (U = 2.4 eV on Ni and 1 eV on V)", "starting_structure": "a calculated one from the Alexandria database"}, "ground_state": {"method": "r²SCAN+U", "program": "dft", "energy_above_hull_meV_per_atom": 133, "magnetic_order": "ferromagnetic", "kind_of_order_is_decided_in_this_method": false}, "notes_on_the_results": {"notes": ["The zone's boundary is listed only where a wave doubles the cell. The softest mode there has 33% of its kinetic energy on O, 28% on Pd, 22% on V and 17% on Ni, and moves the atoms mostly perpendicular to c.", "The forces are those of its calculated ferromagnetic order at 0 K.", "The remaining notes are on the crystal's structure and ground state.", "The magnetic order is undecided, since the lowest states are too close to rank with confidence.", "The gap depends on the order: in r²SCAN+U and on the same k-points, another state, with opposed spins and no net moment, has a gap that is 0.08 eV wider."]}, "run_times": {"this_property": ["r²SCAN+U single point (12 atoms, 6×6×6 k-mesh, spin-polarised): 16 s on 4 vCPUs (Intel Xeon).", "r²SCAN+U single point, 41 runs (spin-polarised): from 23 s (12 atoms, 6×6×6 k-mesh) to 2.5 min (24 atoms, 108 k-points) on 16 vCPUs, summing to 46 min.", "PBEsol+U single point, 2 runs (12 atoms, spin-polarised): 5 s (4×4×4 k-mesh) and 9 s (336 k-points) on 4 vCPUs (Intel Xeon).", "PBEsol+U relaxation (12 atoms, 4×4×4 k-mesh, spin-polarised, 6 steps): 9 s on 4 vCPUs (Intel Xeon).", "PBEsol+U single point with band energies (12 atoms, 336 k-points, bands at 75 k-points, spin-polarised): 8 s on 16 vCPUs (Intel Xeon).", "PBEsol+U single point with band energies (12 atoms, 336 k-points, bands at 28 k-points, spin-polarised): 12 s on 4 vCPUs (Intel Xeon).", "PBEsol+U DFPT permittivity and Born charges with their ground state (12 atoms, 180 k-points, further k-points of its own for the field's response, spin-polarised): 41 s on 16 vCPUs (Intel Xeon).", "phonopy, phonon spectrum and thermal properties from given force constants (12 atoms): 4 s on 4 vCPUs (AMD EPYC).", "phonopy, phonon density of states from given force constants (12 atoms): 3 s on 4 vCPUs (AMD EPYC).", "phonopy, phonon dispersion from given force constants (12 atoms): 2 s on 4 vCPUs (AMD EPYC).", "Together these used 13 vCPU-hours."]}}